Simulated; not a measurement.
{"formula": "Mg3Cu2AgIn3", "space_group": "P-62m", "property": "electric field gradients and quadrupole couplings", "method": {"name": "r²SCAN", "program": "dft", "known_error": "In our tests on 74 crystals, 83 quadrupole couplings of various elements lay typically 10% from the measured ones, and within 25% four times in five, though small ones can be far off."}, "notes": ["The gradients are for atoms at rest. Vzz is the tensor's principal value of largest size. A coupling is the size of eQVzz/h, for the isotope's tabulated quadrupole moment Q (Stone, IAEA, INDC(NDS)-0833, 2021).", "Spin–orbit coupling is left out, which can move the gradients at and beside In. In our tests it moved some heavy elements' by next to nothing, and Bi's in Bi₂Se₃ by over half."], "caution": "Some of these results are doubtful; see the notes after them.", "values": {"sites": {"Mg": {"Vzz_1e21_V_per_m2": -0.59, "asymmetry": 0.72, "isotope": "25Mg", "quadrupole_coupling_size_MHz": 2.84, "highest_NQR_line_MHz": 0.787}, "Cu": {"Vzz_1e21_V_per_m2": 0.21, "asymmetry": 0.0, "Vzz_axis": "along c", "isotope": "63Cu", "quadrupole_coupling_size_MHz": 1.12, "highest_NQR_line_MHz": 0.558}, "Ag": {"Vzz_1e21_V_per_m2": 3.98, "asymmetry": 0.0}, "In": {"Vzz_1e21_V_per_m2": 5.86, "asymmetry": 0.39, "isotope": "115In", "quadrupole_coupling_size_MHz": 109, "highest_NQR_line_MHz": 18.0}}}, "structure": {"cell": {"a": 7.721, "c": 3.283}, "sites": [["Mg", "3f", 0.291, 0, 0], ["Cu", "2c", "1/3", "2/3", 0], ["Ag", "1b", 0, 0, 0.5], ["In", "3g", 0.6189, 0, 0.5]], "relaxed_in": "r²SCAN", "starting_structure": "a calculated one from the Alexandria database"}, "ground_state": {"method": "r²SCAN", "program": "dft", "energy_above_hull_meV_per_atom": 83, "magnetic_order": "none"}, "notes_on_the_results": {"notes": ["At Cu, a coarser mesh of k-points changes the gradient by 18%.", "By Löwdin's projections, Cu's d orbitals hold 9.80 electrons, and dxy + dx²−y² − (dxz + dyz)/2 − dz² is −0.01, with z along the axis of Vzz. These counts move charge from anions to cations, so they compare only between sites with like neighbours, and to about 0.03 electron. A positive imbalance makes Vzz more positive, but uneven p orbitals, which aren't counted, often outweigh it.", "At Mg, Ag and In, a coarser mesh of k-points may change the gradient by up to a quarter, or by 0.04 × 10²¹ V/m² where it is small."]}, "run_times": {"this_property": ["r²SCAN single point with electric field gradients (9 atoms, 3,025 k-points): 22 s on 16 vCPUs (AMD EPYC).", "r²SCAN single point with electric field gradients (9 atoms, 1,539 k-points): 45 s on 4 vCPUs (AMD EPYC).", "r²SCAN single point (9 atoms, 735 k-points): 41 s on 4 vCPUs (AMD EPYC).", "Together these used 12 vCPU-minutes."]}}